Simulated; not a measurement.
{"material": "amorphous B₁O₁.₀₉N₀.₂₇ on monolayer MoSe₂", "family": "amorphous insulators on monolayer channels", "design": {"channel": "MoSe2", "host": "B", "guest": null, "share": 0.4, "nitrogen": 0.2}, "what": "one periodic stack of amorphous B₁O₁.₀₉N₀.₂₇ and monolayer MoSe₂, with two interfaces", "formula": "Mo12B67H8N19O76Se24", "method": "A stack is periodic, with one perfect trigonal prismatic sheet of 12 formula units between the two faces of a film of the insulator. The film was melted and quenched alone by the learned potential PET-MAD, with every mass set to 25 u, and four hydrogens on each face, which extra anions balance (two H₂O in an oxide). Restraints kept it within 21 Å, the anions apart, and each hydrogen on an anion near its face. That potential, with D3's dispersion, laid the sheet on the film and set the stack's height. Then r²SCAN+rVV10 relaxed its atoms for up to about eight steps at Γ, and r²SCAN at one other k-point lined up the sheet and the film's middle by the potentials at their atoms. The insulator's edges are medians over 6 cells of the glass alone, which PET-MAD quenched and r²SCAN relaxed. They are from PBE0 with 1/ε∞ of exact exchange, in one snapshot of PET-MAD's zero-point and 300 K vibrations. The sheet is cut from the 2H crystal, as r²SCAN+rVV10 relaxes that. Its edges are the free sheet's in HSE06, each moved as spin–orbit coupling moves r²SCAN's. The code is our DFT code, but for the crystal, the spin–orbit shifts and the glass's ε∞, which are VASP's.", "check_against_measurements": {"summary": "This method failed its check, against 20 barriers for holes by photoemission on MoS₂ and WS₂ of one or more layers. A change of insulator was 1.31 eV off (root mean square), where 0.5 was allowed and predicting no change gives 1.28. The values were 1.0 eV off, and the worst, one each of TiO₂ and ZnO, 2.5 eV. Three changes of channel on silica were 0.95 eV off, against 0.57. Six conduction edges by internal photoemission were from 0.4 eV too low to 1.4 eV too high. These figures are from before hydrogen was tethered to the anions in the melt. The channel's gap, which the barrier for electrons subtracts, is unchecked, as are the density, the permittivity and the bonds.", "properties": {}}, "caveats": ["The barriers rest on the dipoles of the film's faces, which the potential and the assumed amount of hydrogen set, and the standard errors leave that out. The potential feels no long-range field, and nothing keeps a film unpolarised. So a stack's barriers are for the film's middle, between faces whose own can differ by 2 eV. An insulator that is grown on a sheet may meet it quite differently, and its screening of the sheet's gap isn't included.", "A stack has a gap if r²SCAN gives it over 0.3 eV at its one k-point. The others are averaged in, and the mean is unsound if they are the majority.", "By our own rule, a cell is partly crystallised if its cations' strongest Bragg peak is over half a perfect crystal's. Glassy ones have 0.15 to 0.4 of it, and some lie between.", "The hybrid's gaps of these glasses can miss those of real films by about 2 eV either way. Silica's is 9.9 eV against a measured 8.9 (Afanas'ev and Stesmans, 2000).", "The quick quench leaves defects in some films, such as molecules of water, or silicon with under four anions."], "this_stack": {"electron_barrier_ev": 3.847, "hole_barrier_ev": 2.722, "r2scan_gap_at_one_k_point_ev": 1.886}, "mean_of_all_stacks": {"electron_barrier_ev": 2.953, "hole_barrier_ev": 3.617, "percent_with_a_gap": 81.25}, "partly_crystallised": false, "strongest_bragg_peak_of_the_cations": 0.133, "closest_pair_across_without_hydrogen": {"atoms": "Se–O", "angstrom": 3.15}, "hydrogens_on_no_anion": 0, "oxygens_with_two_or_more_hydrogens": 1, "quench_ps": 15.0, "structure_from_learned_potential": {"lattice_angstrom": [[11.46, 0.0, 0.0], [-5.73, 9.924, 0.0], [0.0, 0.0, 27.385]], "sites_fractional": [["Mo", 0.1641, 0.6594, 0.0619], ["Se", 0.8306, 0.3252, 0.0011], ["Se", 0.8311, 0.3265, 0.1221], ["Mo", 0.3313, 0.994, 0.0619], ["Se", 0.998, 0.6595, 0.0017], ["Se", 0.9962, 0.6584, 0.1218], ["Mo", 0.1642, 0.1595, 0.0621], ["Se", 0.8316, 0.8261, 0.0012], ["Se", 0.8306, 0.826, 0.122], ["Mo", 0.3308, 0.4928, 0.0619], ["Se", 0.9978, 0.1596, 0.0014], ["Se", 0.9968, 0.1594, 0.1221], ["Mo", 0.4984, 0.8261, 0.0619], ["Se", 0.1644, 0.493, 0.0012], ["Se", 0.164, 0.4929, 0.1223], ["Mo", 0.4976, 0.3259, 0.0617], ["Se", 0.1644, 0.9935, 0.0019], ["Se", 0.1642, 0.9927, 0.1226], ["Mo", 0.6645, 0.6595, 0.0616], ["Se", 0.3305, 0.3257, 0.0014], ["Se", 0.3312, 0.3265, 0.1221], ["Mo", 0.8309, 0.9924, 0.0618], ["Se", 0.4973, 0.6592, 0.0013], ["Se", 0.498, 0.6592, 0.1222], ["Mo", 0.6642, 0.1594, 0.0619], ["Se", 0.3314, 0.8269, 0.0014], ["Se", 0.3324, 0.8274, 0.1213], ["Mo", 0.8309, 0.4923, 0.0613], ["Se", 0.498, 0.1597, 0.0012], ["Se", 0.4979, 0.1601, 0.1223], ["Mo", 0.9976, 0.8259, 0.062], ["Se", 0.6641, 0.4924, 0.001], ["Se", 0.6649, 0.4928, 0.1217], ["Mo", 0.9977, 0.3264, 0.0617], ["Se", 0.6639, 0.9923, 0.0018], ["Se", 0.6647, 0.9929, 0.1223], ["B", 0.5025, 0.9219, 0.5471], ["B", 0.8497, 0.9658, 0.3116], ["O", 0.7738, 0.2437, 0.7632], ["O", 0.5717, 0.1048, 0.8057], ["B", 0.9575, 0.2929, 0.4356], ["O", 0.5387, 0.8587, 0.5136], ["B", 0.816, 0.1033, 0.8642], ["N", 0.575, 0.4356, 0.7157], ["B", 0.0363, 0.6324, 0.8741], ["N", 0.9235, 0.9903, 0.2634], ["O", 0.4887, 0.8302, 0.6863], ["O", 0.9741, 0.2942, 0.4836], ["B", 0.3157, 0.0514, 0.871], ["B", 0.0369, 0.1018, 0.2511], ["O", 0.6034, 0.7663, 0.8737], ["B", 0.8478, 0.1141, 0.672], ["O", 0.0331, 0.3072, 0.5644], ["B", 0.7187, 0.8855, 0.6325], ["B", 0.1109, 0.7695, 0.2661], ["B", 0.2085, 0.5689, 0.5068], ["O", 0.9089, 0.4429, 0.323], ["O", 0.8903, 0.2433, 0.8667], ["O", 0.3815, 0.4215, 0.2543], ["B", 0.5984, 0.6569, 0.5984], ["O", 0.0248, 0.9043, 0.7206], ["N", 0.1597, 0.7301, 0.2263], ["O", 0.8719, 0.7202, 0.3827], ["N", 0.6207, 0.5621, 0.248], ["B", 0.6086, 0.9466, 0.6967], ["O", 0.6545, 0.6251, 0.7691], ["B", 0.8779, 0.268, 0.7328], ["B", 0.5248, 0.5807, 0.5135], ["N", 0.171, 0.6471, 0.3913], ["O", 0.8234, 0.0396, 0.3419], ["B", 0.2006, 0.2857, 0.8321], ["O", 0.3167, 0.7199, 0.3187], ["B", 0.9384, 0.9364, 0.5804], ["O", 0.1834, 0.329, 0.7882], ["O", 0.1405, 0.4972, 0.3218], ["N", 0.591, 0.7633, 0.6242], ["B", 0.374, 0.1756, 0.4102], ["O", 0.4522, 0.9435, 0.3501], ["B", 0.5319, 0.3712, 0.668], ["N", 0.1817, 0.9595, 0.8805], ["O", 0.0099, 0.5821, 0.6715], ["B", 0.5929, 0.7923, 0.3889], ["B", 0.6604, 0.3627, 0.5284], ["O", 0.6846, 0.75, 0.3927], ["O", 0.8634, 0.0359, 0.8369], ["B", 0.0177, 0.3062, 0.6149], ["O", 0.2035, 0.0259, 0.6649], ["O", 0.4286, 0.4473, 0.7802], ["N", 0.6728, 0.4242, 0.6474], ["O", 0.2878, 0.5152, 0.4933], ["N", 0.3295, 0.6574, 0.6295], ["B", 0.2916, 0.6359, 0.7492], ["B", 0.7861, 0.7606, 0.3649], ["O", 0.806, 0.1423, 0.5383], ["B", 0.006, 0.4073, 0.3298], ["O", 0.414, 0.3077, 0.6462], ["B", 0.2082, 0.622, 0.3431], ["O", 0.9582, 0.395, 0.7166], ["O", 0.5363, 0.7924, 0.3451], ["B", 0.6977, 0.1611, 0.5421], ["O", 0.0572, 0.6825, 0.749], ["B", 0.7113, 0.495, 0.6954], ["B", 0.5638, 0.7954, 0.4773], ["B", 0.9172, 0.5547, 0.3019], ["O", 0.0215, 0.412, 0.4091], ["O", 0.6065, 0.0215, 0.7345], ["O", 0.1765, 0.2085, 0.6362], ["O", 0.8817, 0.7728, 0.7869], ["B", 0.4396, 0.4163, 0.8299], ["O", 0.0282, 0.0076, 0.794], ["O", 0.4076, 0.1088, 0.3773], ["B", 0.4335, 0.8196, 0.3387], ["B", 0.9829, 0.9461, 0.4912], ["B", 0.4958, 0.3845, 0.3687], ["B", 0.7894, 0.636, 0.7722], ["O", 0.0802, 0.0799, 0.4898], ["B", 0.7606, 0.6111, 0.2566], ["N", 0.516, 0.4337, 0.3258], ["O", 0.8335, 0.9091, 0.6099], ["B", 0.9288, 0.3689, 0.8705], ["O", 0.0335, 0.6759, 0.3013], ["O", 0.0965, 0.1757, 0.8538], ["O", 0.5955, 0.3416, 0.4839], ["O", 0.987, 0.7188, 0.89], ["O", 0.9076, 0.1913, 0.6321], ["O", 0.2846, 0.741, 0.7581], ["O", 0.2269, 0.6364, 0.5489], ["O", 0.2301, 0.8848, 0.3787], ["O", 0.6756, 0.4659, 0.5566], ["B", 0.1874, 0.778, 0.7442], ["N", 0.4373, 0.1383, 0.8635], ["O", 0.8826, 0.1789, 0.4086], ["O", 0.2983, 0.5332, 0.74], ["B", 0.5096, 0.3777, 0.4636], ["N", 0.9832, 0.4956, 0.8756], ["O", 0.5919, 0.6947, 0.4857], ["O", 0.1388, 0.9004, 0.2731], ["B", 0.9596, 0.6164, 0.7132], ["O", 0.6679, 0.3201, 0.8428], ["O", 0.5097, 0.5842, 0.562], ["O", 0.5522, 0.8292, 0.43], ["O", 0.2765, 0.3175, 0.7127], ["B", 0.2479, 0.5093, 0.6367], ["B", 0.8909, 0.1695, 0.3592], ["O", 0.1683, 0.7367, 0.8598], ["N", 0.0974, 0.4326, 0.6413], ["O", 0.8557, 0.742, 0.2398], ["B", 0.9944, 0.0726, 0.8268], ["O", 0.5605, 0.4494, 0.8479], ["B", 0.6739, 0.4407, 0.8328], ["O", 0.5709, 0.059, 0.5518], ["B", 0.9722, 0.8887, 0.7672], ["B", 0.874, 0.8408, 0.2705], ["O", 0.1165, 0.5678, 0.475], ["N", 0.8169, 0.829, 0.3182], ["B", 0.3166, 0.4172, 0.4796], ["O", 0.6991, 0.0389, 0.8883], ["B", 0.4698, 0.7476, 0.647], ["B", 0.283, 0.3897, 0.7517], ["O", 0.3234, 0.3494, 0.8559], ["O", 0.2336, 0.903, 0.727], ["O", 0.7216, 0.2906, 0.5392], ["O", 0.3975, 0.8503, 0.5778], ["B", 0.9564, 0.7807, 0.422], ["B", 0.1167, 0.8164, 0.8765], ["B", 0.3156, 0.7122, 0.5847], ["O", 0.8908, 0.1606, 0.7182], ["N", 0.4646, 0.3224, 0.413], ["O", 0.0664, 0.9975, 0.5967], ["O", 0.9431, 0.8721, 0.4489], ["O", 0.78, 0.5397, 0.8101], ["N", 0.7253, 0.9842, 0.6665], ["B", 0.6537, 0.1241, 0.7673], ["B", 0.1524, 0.9472, 0.7043], ["O", 0.7991, 0.5347, 0.2815], ["O", 0.3203, 0.448, 0.6402], ["O", 0.0531, 0.7472, 0.4307], ["N", 0.4548, 0.4515, 0.4866], ["O", 0.964, 0.2709, 0.3278], ["O", 0.9112, 0.8924, 0.5324], ["B", 0.9362, 0.2445, 0.5297], ["O", 0.6942, 0.6269, 0.6124], ["B", 0.6858, 0.5027, 0.6048], ["B", 0.1022, 0.5406, 0.4266], ["O", 0.2214, 0.2959, 0.4609], ["B", 0.1472, 0.0801, 0.6338], ["O", 0.2631, 0.1137, 0.4398], ["B", 0.2671, 0.3186, 0.2484], ["B", 0.5549, 0.5074, 0.7529], ["B", 0.154, 0.7623, 0.4001], ["B", 0.3602, 0.975, 0.3684], ["N", 0.1497, 0.212, 0.2415], ["B", 0.5612, 0.1905, 0.8384], ["B", 0.023, 0.4698, 0.6754], ["B", 0.2946, 0.3192, 0.6602], ["B", 0.512, 0.4722, 0.2787], ["B", 0.1903, 0.1636, 0.4634], ["N", 0.8268, 0.5894, 0.7218], ["H", 0.2183, 0.7918, 0.1995], ["H", 0.1945, 0.9588, 0.2473], ["H", 0.1504, 0.6382, 0.2245], ["H", 0.5973, 0.6021, 0.2192], ["H", 0.599, 0.7104, 0.9007], ["H", 0.1237, 0.9985, 0.8913], ["H", 0.6563, 0.9406, 0.8846], ["H", 0.6544, 0.752, 0.8486]]}, "structure_after_r2scan": {"lattice_angstrom": [[11.46, 0.0, 0.0], [-5.73, 9.924, 0.0], [0.0, 0.0, 27.385]], "sites_fractional": [["Mo", 0.1163, 0.5638, 0.0565], ["Se", 0.7836, 0.2311, 0.9959], ["Se", 0.7836, 0.2303, 0.1171], ["Mo", 0.2841, 0.8979, 0.0567], ["Se", 0.9497, 0.5644, 0.9959], ["Se", 0.95, 0.5632, 0.1177], ["Mo", 0.1175, 0.0647, 0.0569], ["Se", 0.7848, 0.7307, 0.9956], ["Se", 0.7825, 0.7301, 0.1171], ["Mo", 0.2838, 0.3972, 0.0561], ["Se", 0.951, 0.0642, 0.9958], ["Se", 0.95, 0.064, 0.1172], ["Mo", 0.451, 0.7305, 0.0562], ["Se", 0.1166, 0.3975, 0.9956], ["Se", 0.1174, 0.3974, 0.1171], ["Mo", 0.4509, 0.2306, 0.0561], ["Se", 0.1159, 0.8967, 0.9969], ["Se", 0.1173, 0.898, 0.1177], ["Mo", 0.6173, 0.5637, 0.0561], ["Se", 0.2837, 0.2301, 0.9954], ["Se", 0.2852, 0.2318, 0.117], ["Mo", 0.7836, 0.897, 0.0564], ["Se", 0.4507, 0.5638, 0.9953], ["Se", 0.4509, 0.5639, 0.1167], ["Mo", 0.617, 0.0636, 0.0563], ["Se", 0.2834, 0.7308, 0.9957], ["Se", 0.2847, 0.7304, 0.1165], ["Mo", 0.7839, 0.3975, 0.0567], ["Se", 0.4503, 0.0634, 0.9955], ["Se", 0.4511, 0.0645, 0.1171], ["Mo", 0.9499, 0.73, 0.0572], ["Se", 0.6178, 0.3971, 0.9953], ["Se", 0.617, 0.3973, 0.117], ["Mo", 0.9504, 0.2308, 0.0565], ["Se", 0.6168, 0.8967, 0.9956], ["Se", 0.6171, 0.897, 0.117], ["B", 0.5117, 0.9471, 0.5521], ["B", 0.849, 0.9822, 0.31], ["O", 0.8013, 0.2624, 0.7672], ["O", 0.6057, 0.1236, 0.8128], ["B", 0.952, 0.3061, 0.4391], ["O", 0.5687, 0.8823, 0.5284], ["B", 0.8316, 0.1129, 0.8661], ["N", 0.5972, 0.4497, 0.7142], ["B", 0.0724, 0.6441, 0.8689], ["N", 0.9233, 0.9983, 0.2626], ["O", 0.5052, 0.8639, 0.6848], ["O", 0.952, 0.2991, 0.4871], ["B", 0.3442, 0.0673, 0.8713], ["B", 0.0388, 0.1046, 0.2481], ["O", 0.6358, 0.7749, 0.8564], ["B", 0.8724, 0.1327, 0.6752], ["O", 0.0436, 0.3264, 0.5653], ["B", 0.7373, 0.9045, 0.6372], ["B", 0.1123, 0.7788, 0.2691], ["B", 0.2003, 0.5926, 0.5146], ["O", 0.9134, 0.4627, 0.3301], ["O", 0.8892, 0.25, 0.8756], ["O", 0.388, 0.4205, 0.2436], ["B", 0.613, 0.6801, 0.5998], ["O", 0.047, 0.929, 0.7196], ["N", 0.1464, 0.727, 0.2285], ["O", 0.8674, 0.7512, 0.3854], ["N", 0.6261, 0.5695, 0.2456], ["B", 0.6275, 0.9738, 0.6985], ["O", 0.6728, 0.6407, 0.7667], ["B", 0.9011, 0.287, 0.7345], ["B", 0.5294, 0.6051, 0.5157], ["N", 0.1626, 0.6683, 0.402], ["O", 0.8355, 0.0652, 0.3398], ["B", 0.2215, 0.305, 0.8312], ["O", 0.3174, 0.7518, 0.3319], ["B", 0.952, 0.9561, 0.5839], ["O", 0.2046, 0.3457, 0.7867], ["O", 0.1482, 0.5269, 0.3322], ["N", 0.6083, 0.7846, 0.6278], ["B", 0.3465, 0.2055, 0.4108], ["O", 0.4348, 0.9783, 0.3609], ["B", 0.5546, 0.3919, 0.6656], ["N", 0.2102, 0.97, 0.8793], ["O", 0.0334, 0.6032, 0.6714], ["B", 0.6052, 0.8461, 0.3984], ["B", 0.6587, 0.3888, 0.5218], ["O", 0.6998, 0.8072, 0.398], ["O", 0.8839, 0.0644, 0.832], ["B", 0.0397, 0.3237, 0.6168], ["O", 0.2232, 0.0523, 0.6635], ["O", 0.4487, 0.4613, 0.7784], ["N", 0.6947, 0.4481, 0.6437], ["O", 0.2915, 0.5533, 0.5002], ["N", 0.346, 0.6827, 0.6304], ["B", 0.3112, 0.6557, 0.7489], ["B", 0.7839, 0.7941, 0.3673], ["O", 0.8054, 0.1747, 0.5503], ["B", 0.0143, 0.4321, 0.3379], ["O", 0.4369, 0.3337, 0.6434], ["B", 0.2086, 0.65, 0.3545], ["O", 0.9706, 0.4117, 0.7151], ["O", 0.5417, 0.8472, 0.3566], ["B", 0.6949, 0.1879, 0.5428], ["O", 0.0766, 0.7069, 0.7478], ["B", 0.7328, 0.5151, 0.6927], ["B", 0.5821, 0.8277, 0.4868], ["B", 0.9181, 0.5712, 0.3079], ["O", 0.0122, 0.429, 0.4144], ["O", 0.6256, 0.0449, 0.7377], ["O", 0.2008, 0.2366, 0.6331], ["O", 0.8986, 0.7944, 0.7846], ["B", 0.4606, 0.434, 0.8284], ["O", 0.0497, 0.0275, 0.7943], ["O", 0.3644, 0.1324, 0.3755], ["B", 0.4298, 0.8595, 0.3509], ["B", 0.9787, 0.9748, 0.4945], ["B", 0.4819, 0.4033, 0.3659], ["B", 0.8098, 0.6559, 0.7697], ["O", 0.063, 0.1124, 0.4942], ["B", 0.7636, 0.6216, 0.2592], ["N", 0.5034, 0.4424, 0.3214], ["O", 0.8551, 0.9251, 0.6175], ["B", 0.9511, 0.3791, 0.8699], ["O", 0.033, 0.6938, 0.306], ["O", 0.1151, 0.1975, 0.8534], ["O", 0.5955, 0.3785, 0.4772], ["O", 0.0275, 0.726, 0.8929], ["O", 0.9359, 0.206, 0.635], ["O", 0.3036, 0.7614, 0.7554], ["O", 0.2163, 0.662, 0.5559], ["O", 0.2078, 0.9031, 0.3887], ["O", 0.6746, 0.486, 0.5533], ["B", 0.2074, 0.7996, 0.7419], ["N", 0.466, 0.1602, 0.8669], ["O", 0.8932, 0.1934, 0.41], ["O", 0.3218, 0.5547, 0.7406], ["B", 0.5004, 0.4078, 0.4615], ["N", 0.0229, 0.5075, 0.8687], ["O", 0.5995, 0.718, 0.4872], ["O", 0.1563, 0.9143, 0.2755], ["B", 0.9806, 0.6383, 0.712], ["O", 0.6945, 0.3451, 0.8439], ["O", 0.5207, 0.6094, 0.5641], ["O", 0.5704, 0.8777, 0.4422], ["O", 0.298, 0.3381, 0.7107], ["B", 0.2687, 0.5338, 0.6371], ["B", 0.904, 0.1911, 0.3604], ["O", 0.1949, 0.7522, 0.8492], ["N", 0.1191, 0.452, 0.6422], ["O", 0.8594, 0.7519, 0.243], ["B", 0.0147, 0.0958, 0.825], ["O", 0.5822, 0.47, 0.8466], ["B", 0.6978, 0.4637, 0.832], ["O", 0.5675, 0.084, 0.5508], ["B", 0.9932, 0.9108, 0.766], ["B", 0.8668, 0.8497, 0.2716], ["O", 0.098, 0.5726, 0.4838], ["N", 0.8012, 0.8416, 0.3173], ["B", 0.3117, 0.4511, 0.4845], ["O", 0.7223, 0.0297, 0.8923], ["B", 0.4869, 0.7748, 0.6479], ["B", 0.3054, 0.4082, 0.7506], ["O", 0.3449, 0.3674, 0.8547], ["O", 0.2542, 0.9242, 0.7237], ["O", 0.7147, 0.3106, 0.5289], ["O", 0.398, 0.8744, 0.5784], ["B", 0.9466, 0.8049, 0.4265], ["B", 0.148, 0.8274, 0.8733], ["B", 0.3185, 0.7375, 0.5885], ["O", 0.917, 0.1804, 0.7213], ["N", 0.443, 0.3499, 0.4118], ["O", 0.0837, 0.0235, 0.5957], ["O", 0.9463, 0.9068, 0.451], ["O", 0.8028, 0.5628, 0.8088], ["N", 0.7452, 0.0063, 0.6699], ["B", 0.681, 0.1441, 0.772], ["B", 0.1734, 0.9706, 0.7024], ["O", 0.7986, 0.5478, 0.2876], ["O", 0.3448, 0.4761, 0.6404], ["O", 0.0302, 0.7557, 0.4382], ["N", 0.4481, 0.478, 0.488], ["O", 0.979, 0.2982, 0.3316], ["O", 0.9153, 0.9113, 0.536], ["B", 0.9346, 0.265, 0.5354], ["O", 0.7109, 0.6499, 0.6105], ["B", 0.6984, 0.5248, 0.6017], ["B", 0.0895, 0.5552, 0.4349], ["O", 0.2085, 0.3312, 0.4673], ["B", 0.168, 0.1066, 0.6322], ["O", 0.2455, 0.1477, 0.4445], ["B", 0.2721, 0.3172, 0.2416], ["B", 0.5751, 0.5213, 0.7507], ["B", 0.1379, 0.7785, 0.4099], ["B", 0.3321, 0.9998, 0.3745], ["N", 0.1534, 0.211, 0.2377], ["B", 0.5904, 0.2132, 0.8422], ["B", 0.0425, 0.4889, 0.6752], ["B", 0.3187, 0.3457, 0.6584], ["B", 0.5113, 0.4778, 0.2732], ["B", 0.1748, 0.1983, 0.469], ["N", 0.8473, 0.611, 0.7194], ["H", 0.2064, 0.7832, 0.201], ["H", 0.2166, 0.9683, 0.2498], ["H", 0.1271, 0.6311, 0.2273], ["H", 0.6085, 0.6072, 0.2148], ["H", 0.6386, 0.7051, 0.875], ["H", 0.1517, 0.0048, 0.8936], ["H", 0.6863, 0.9351, 0.8823], ["H", 0.6813, 0.7766, 0.8262]]}, "definitions": "The barrier for holes is the channel's valence edge less the insulator's, and that for electrons is the insulator's conduction edge less the channel's. By our own rule, the glass's valence edge passes over one filled level for every 20 anions, which in oxides usually puts it 0.2 to 0.7 eV under the highest, and with nitrogen can put it further. Its conduction edge passes over up to as many empty levels that are spread over fewer than ten atoms.", "run_times": ["r²SCAN and HSE06 on the channel in our DFT code, 2 runs (3 to 12 atoms): 10 to 58 s each on 16 vCPUs (AMD EPYC).", "melt, quench and vibrations of the glass with PET-MAD, 6 runs (137 atoms): 1,628 to 3,449 s each on 4 vCPUs (AMD EPYC, Intel Xeon).", "r²SCAN relaxation of the glass in our DFT code, 6 runs (137 atoms): 357 to 791 s each on 16 vCPUs (AMD EPYC, Intel Xeon).", "levels of the glass in our DFT code, once with HSE06 and twice with dielectric-dependent PBE0, 6 runs (137 atoms): 206 to 301 s each on 16 vCPUs (AMD EPYC).", "melt and quench of the film with PET-MAD, 16 runs (170 atoms): 2,036 to 6,498 s each on 4 vCPUs (AMD EPYC, Intel Xeon).", "relaxation of the sheet on the film with PET-MAD and D3, 16 runs (206 atoms): 356 to 1,137 s each on 4 vCPUs (AMD EPYC, Intel Xeon).", "r²SCAN+rVV10 relaxation of the stack in our DFT code, 16 runs (206 atoms): 74 to 151 s each on 16 vCPUs (AMD EPYC, Intel Xeon)."]}